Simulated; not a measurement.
{"material": "amorphous Mg₀.₈P₀.₂O₁.₃ on InAs", "family": "amorphous insulators on silicon, germanium and other cubic channels", "design": {"channel": "InAs", "host": "Mg", "guest": "P", "share": 0.2, "nitrogen": 0}, "what": "one periodic stack of amorphous Mg₀.₈P₀.₂O₁.₃ and InAs(001), with two interfaces", "formula": "In48Mg64As40O116P16", "method": "A stack is periodic, with two abrupt interfaces on InAs(001), and has no native oxide, interlayer, hydrogen or fixed charge. Both of the channel's faces end in In. The insulator has just enough extra anions to take the electrons of the faces' cut bonds. The insulator was melted and quenched between the faces by the learned potential PET-MAD, with every mass set to 25 u, under restraints that keep the channel whole, its back bonds free of anions, the anions apart and the film unpolarised. Then r²SCAN relaxed it for up to about eight steps at one k-point, with the channel's inner planes held, and lined up the two sides by the potentials at their atoms. The insulator's edges are medians over 6 cells of the glass alone, which PET-MAD quenched and r²SCAN relaxed. They are from PBE0 with 1/ε∞ of exact exchange, in one snapshot of PET-MAD's zero-point and 300 K vibrations. The channel's edges are HSE06's at r²SCAN's lattice, with the valence edge raised as spin–orbit coupling raises r²SCAN's. The code is our DFT code, but for the channel's lattice and spin–orbit shift and the glass's ε∞, which are VASP's.", "check_against_measurements": {"summary": "This method failed its check, against internal photoemission from one group on 12 channels and photoemission from seven groups on silicon. Between channels, a change in the insulator's conduction edge over the channel's valence edge was 0.68 eV off (root mean square), where 0.5 was allowed and predicting no change gives 0.70. A change of insulator was 0.69 eV off for electrons, against 0.64, and 0.87 for holes, against 0.92. Without silica, both were about twice as far off as predicting no change. Against internal photoemission, the conduction edges of insulators other than silica lay 0.5 eV too low on silicon, on average, and 0.5 eV too high on germanium. Barriers for holes were 0.7 eV too high on average, and Al₂O₃'s and HfO₂'s on silicon 0.9 to 2.3 eV too high. Nine of the alloy channels weren't compared, SiGe among them. The channel's gap, which the barrier for electrons subtracts, is unchecked, as are the density, the permittivity and the bonds.", "properties": {}}, "caveats": ["The potential feels no long-range field, and it sets where the ions near the interface end up, and so the interface's dipole. Melting eight pairs again in r²SCAN moved their mean barriers by up to 0.7 eV, and the standard errors leave that out.", "A stack has a gap if r²SCAN gives it over 0.3 eV at its one k-point. The others are averaged in, and the mean is unsound if they are the majority.", "By our own rule, a cell is partly crystallised if its cations' strongest Bragg peak is over half a perfect crystal's. Glassy ones have 0.15 to 0.4 of it, and some lie between.", "The hybrid's gaps of these glasses can miss those of real films by about 2 eV either way. Silica's is 9.9 eV against a measured 8.9 (Afanas'ev and Stesmans, 2000)."], "this_stack": {"electron_barrier_ev": 3.391, "hole_barrier_ev": 3.244, "r2scan_gap_at_one_k_point_ev": 1.26}, "mean_of_all_stacks": {"electron_barrier_ev": 3.631, "hole_barrier_ev": 3.005, "percent_with_a_gap": 100.0}, "partly_crystallised": false, "strongest_bragg_peak_of_the_cations": 0.111, "mean_atom_of_the_channel_faces": {"bonds_to_insulator_anions": 2.438, "bonds_to_insulator_cations": 0.375, "bonds_along_the_face": 0.0, "share_with_under_four_bonds": 0.0}, "largest_force_left_ev_angstrom": 0.05, "quench_ps": 14.4, "structure_from_learned_potential": {"lattice_angstrom": [[12.219, 0.0, 0.0], [0.0, 12.219, 0.0], [0.0, 0.0, 33.305]], "sites_fractional": [["In", 0.9781, 0.9869, 0.4595], ["In", 0.2759, 0.2617, 0.4511], ["In", 0.0482, 0.5567, 0.4564], ["In", 0.2482, 0.7719, 0.46], ["In", 0.4811, 0.9854, 0.4674], ["In", 0.7521, 0.267, 0.4674], ["In", 0.5261, 0.5321, 0.4495], ["In", 0.7649, 0.7609, 0.466], ["As", 0.1338, 0.3887, 0.4145], ["As", 0.3849, 0.1164, 0.4113], ["As", 0.1202, 0.8855, 0.4117], ["As", 0.3713, 0.6406, 0.4125], ["As", 0.6377, 0.3792, 0.4123], ["As", 0.8703, 0.1347, 0.4162], ["As", 0.6277, 0.8826, 0.4192], ["As", 0.8833, 0.6366, 0.4151], ["In", 0.0011, 0.2532, 0.3688], ["In", 0.2506, 0.0016, 0.3659], ["In", 0.0033, 0.7549, 0.3662], ["In", 0.2564, 0.5071, 0.3657], ["In", 0.5061, 0.252, 0.3671], ["In", 0.7493, 0.0045, 0.3692], ["In", 0.5075, 0.7606, 0.3684], ["In", 0.7616, 0.5083, 0.3674], ["As", 0.125, 0.125, 0.321], ["As", 0.375, 0.375, 0.321], ["As", 0.125, 0.625, 0.321], ["As", 0.375, 0.875, 0.321], ["As", 0.625, 0.125, 0.321], ["As", 0.875, 0.375, 0.321], ["As", 0.625, 0.625, 0.321], ["As", 0.875, 0.875, 0.321], ["In", 0.0, 0.0, 0.2752], ["In", 0.25, 0.25, 0.2752], ["In", 0.0, 0.5, 0.2752], ["In", 0.25, 0.75, 0.2752], ["In", 0.5, 0.0, 0.2752], ["In", 0.75, 0.25, 0.2752], ["In", 0.5, 0.5, 0.2752], ["In", 0.75, 0.75, 0.2752], ["As", 0.125, 0.375, 0.2293], ["As", 0.375, 0.125, 0.2293], ["As", 0.125, 0.875, 0.2293], ["As", 0.375, 0.625, 0.2293], ["As", 0.625, 0.375, 0.2293], ["As", 0.875, 0.125, 0.2293], ["As", 0.625, 0.875, 0.2293], ["As", 0.875, 0.625, 0.2293], ["In", 0.0, 0.25, 0.1834], ["In", 0.25, 0.0, 0.1834], ["In", 0.0, 0.75, 0.1834], ["In", 0.25, 0.5, 0.1834], ["In", 0.5, 0.25, 0.1834], ["In", 0.75, 0.0, 0.1834], ["In", 0.5, 0.75, 0.1834], ["In", 0.75, 0.5, 0.1834], ["As", 0.125, 0.125, 0.1376], ["As", 0.375, 0.375, 0.1376], ["As", 0.125, 0.625, 0.1376], ["As", 0.375, 0.875, 0.1376], ["As", 0.625, 0.125, 0.1376], ["As", 0.875, 0.375, 0.1376], ["As", 0.625, 0.625, 0.1376], ["As", 0.875, 0.875, 0.1376], ["In", 0.9962, 0.0018, 0.0893], ["In", 0.2331, 0.2652, 0.0936], ["In", 0.9927, 0.5069, 0.0922], ["In", 0.2482, 0.7516, 0.0929], ["In", 0.5102, 0.9936, 0.0933], ["In", 0.7457, 0.2554, 0.0901], ["In", 0.5147, 0.4894, 0.0912], ["In", 0.7431, 0.757, 0.0889], ["As", 0.108, 0.3825, 0.0452], ["As", 0.3564, 0.1141, 0.0588], ["As", 0.1211, 0.8648, 0.042], ["As", 0.3698, 0.6147, 0.0502], ["As", 0.6157, 0.3598, 0.0396], ["As", 0.8612, 0.1207, 0.0411], ["As", 0.6021, 0.8627, 0.0417], ["As", 0.8706, 0.6257, 0.0422], ["In", 0.9835, 0.2506, 0.9965], ["In", 0.2747, 0.9718, 0.0044], ["In", 0.0115, 0.7274, 0.9946], ["In", 0.2339, 0.5202, 0.9998], ["In", 0.4022, 0.227, 0.9972], ["In", 0.7091, 0.0058, 0.9982], ["In", 0.4437, 0.7206, 0.9893], ["In", 0.7667, 0.4717, 0.9986], ["Mg", 0.936, 0.0711, 0.7519], ["O", 0.3456, 0.8747, 0.634], ["O", 0.6438, 0.6387, 0.4709], ["O", 0.9412, 0.0888, 0.5714], ["O", 0.7239, 0.7323, 0.901], ["O", 0.1585, 0.5704, 0.7328], ["P", 0.9969, 0.0751, 0.9046], ["O", 0.6173, 0.0335, 0.668], ["P", 0.6567, 0.6455, 0.9262], ["O", 0.2827, 0.1422, 0.8511], ["O", 0.3796, 0.568, 0.5792], ["O", 0.454, 0.2746, 0.6628], ["O", 0.9689, 0.7937, 0.9412], ["O", 0.8417, 0.4047, 0.6654], ["O", 0.5272, 0.3658, 0.753], ["O", 0.017, 0.4457, 0.8238], ["O", 0.4264, 0.2803, 0.8103], ["O", 0.2137, 0.9661, 0.8156], ["Mg", 0.6358, 0.8613, 0.5559], ["Mg", 0.5555, 0.5415, 0.7576], ["O", 0.3824, 0.8652, 0.9661], ["Mg", 0.1644, 0.7894, 0.8268], ["P", 0.0129, 0.456, 0.5524], ["Mg", 0.0016, 0.4822, 0.94], ["Mg", 0.1265, 0.0873, 0.6683], ["O", 0.7731, 0.0699, 0.7638], ["O", 0.6979, 0.2068, 0.9321], ["O", 0.7517, 0.7436, 0.537], ["O", 0.0813, 0.4312, 0.6546], ["O", 0.5027, 0.1634, 0.5031], ["O", 0.4276, 0.5409, 0.7211], ["O", 0.2644, 0.3622, 0.5986], ["O", 0.8908, 0.3771, 0.9652], ["Mg", 0.1351, 0.2948, 0.6203], ["O", 0.4234, 0.3448, 0.4763], ["O", 0.8485, 0.032, 0.6699], ["Mg", 0.7955, 0.6674, 0.7466], ["Mg", 0.1769, 0.9677, 0.755], ["O", 0.2793, 0.5431, 0.8747], ["P", 0.939, 0.4775, 0.8573], ["Mg", 0.736, 0.463, 0.7944], ["Mg", 0.5337, 0.0951, 0.5581], ["Mg", 0.6038, 0.6495, 0.5263], ["O", 0.3754, 0.9772, 0.8934], ["Mg", 0.5362, 0.6149, 0.6006], ["O", 0.0924, 0.5441, 0.5715], ["O", 0.5741, 0.9195, 0.7615], ["Mg", 0.7938, 0.6049, 0.5689], ["O", 0.2527, 0.134, 0.777], ["O", 0.5953, 0.7063, 0.9597], ["Mg", 0.4484, 0.0031, 0.9433], ["O", 0.9121, 0.3698, 0.8796], ["Mg", 0.761, 0.9084, 0.7697], ["Mg", 0.2843, 0.2966, 0.7801], ["Mg", 0.068, 0.9865, 0.5667], ["O", 0.9859, 0.5594, 0.8879], ["O", 0.0141, 0.8279, 0.5658], ["O", 0.8302, 0.637, 0.6876], ["Mg", 0.6348, 0.3707, 0.569], ["Mg", 0.1553, 0.4266, 0.7072], ["O", 0.1365, 0.8134, 0.7653], ["Mg", 0.8363, 0.2695, 0.9153], ["Mg", 0.8798, 0.6935, 0.8347], ["O", 0.1407, 0.4092, 0.9305], ["O", 0.2975, 0.3601, 0.9742], ["O", 0.7414, 0.9663, 0.5778], ["O", 0.3411, 0.6704, 0.6518], ["O", 0.8336, 0.2456, 0.6174], ["O", 0.1018, 0.0119, 0.9186], ["Mg", 0.9365, 0.1061, 0.6288], ["O", 0.1908, 0.7981, 0.675], ["Mg", 0.3383, 0.1881, 0.691], ["O", 0.6801, 0.3938, 0.6251], ["P", 0.2624, 0.5541, 0.8297], ["O", 0.4598, 0.395, 0.8837], ["O", 0.1599, 0.6216, 0.8201], ["O", 0.1999, 0.739, 0.6049], ["Mg", 0.3974, 0.845, 0.5413], ["O", 0.9031, 0.4728, 0.5751], ["O", 0.4079, 0.0294, 0.808], ["O", 0.0679, 0.0573, 0.5059], ["O", 0.7999, 0.1807, 0.8596], ["P", 0.5759, 0.1916, 0.9389], ["Mg", 0.9354, 0.2419, 0.8397], ["O", 0.7771, 0.8041, 0.6442], ["O", 0.4614, 0.5737, 0.5099], ["Mg", 0.6648, 0.8315, 0.8541], ["O", 0.4428, 0.3123, 0.5509], ["P", 0.935, 0.2932, 0.7586], ["O", 0.2325, 0.9776, 0.5621], ["O", 0.5262, 0.7161, 0.7623], ["O", 0.6543, 0.9945, 0.8506], ["Mg", 0.5731, 0.1725, 0.6397], ["O", 0.6364, 0.2004, 0.582], ["O", 0.8668, 0.8875, 0.4883], ["Mg", 0.5791, 0.4577, 0.8581], ["Mg", 0.3981, 0.2578, 0.8726], ["O", 0.3366, 0.6125, 0.9508], ["Mg", 0.8625, 0.8707, 0.5474], ["Mg", 0.4706, 0.6592, 0.6852], ["O", 0.9717, 0.7737, 0.6692], ["O", 0.888, 0.6476, 0.6178], ["O", 0.032, 0.1462, 0.8697], ["O", 0.5231, 0.953, 0.5284], ["Mg", 0.305, 0.5607, 0.7547], ["Mg", 0.4132, 0.5149, 0.9133], ["Mg", 0.7518, 0.0579, 0.8934], ["Mg", 0.4355, 0.3878, 0.7032], ["Mg", 0.0524, 0.5478, 0.7797], ["O", 0.0572, 0.3384, 0.5599], ["O", 0.6277, 0.3356, 0.8181], ["O", 0.257, 0.4489, 0.8035], ["O", 0.4996, 0.806, 0.8585], ["O", 0.9372, 0.6586, 0.7749], ["Mg", 0.5043, 0.6829, 0.8214], ["O", 0.0742, 0.0344, 0.7194], ["O", 0.0381, 0.2081, 0.6517], ["O", 0.5845, 0.5964, 0.6551], ["Mg", 0.9708, 0.3172, 0.6817], ["O", 0.7382, 0.5617, 0.9438], ["Mg", 0.1952, 0.6351, 0.916], ["P", 0.8607, 0.7199, 0.6551], ["O", 0.5758, 0.1739, 0.7773], ["O", 0.5624, 0.095, 0.9707], ["Mg", 0.251, 0.0833, 0.9077], ["O", 0.9142, 0.9818, 0.8939], ["Mg", 0.3583, 0.8237, 0.8976], ["O", 0.3289, 0.9105, 0.4876], ["Mg", 0.3744, 0.2492, 0.6123], ["Mg", 0.9501, 0.5014, 0.632], ["Mg", 0.1227, 0.7134, 0.5458], ["P", 0.7624, 0.3169, 0.6443], ["O", 0.3251, 0.091, 0.9636], ["O", 0.7072, 0.5314, 0.7408], ["O", 0.269, 0.2536, 0.9112], ["O", 0.2068, 0.7775, 0.8876], ["P", 0.2738, 0.7715, 0.6415], ["O", 0.9384, 0.1492, 0.9367], ["O", 0.3055, 0.7022, 0.5284], ["P", 0.5761, 0.8113, 0.738], ["O", 0.7302, 0.9594, 0.9404], ["O", 0.9922, 0.2071, 0.7855], ["P", 0.2881, 0.068, 0.8146], ["P", 0.4938, 0.2884, 0.5088], ["P", 0.5392, 0.2901, 0.7896], ["O", 0.0062, 0.8004, 0.842], ["O", 0.6104, 0.3386, 0.5091], ["Mg", 0.064, 0.8235, 0.6223], ["Mg", 0.4723, 0.9621, 0.6706], ["Mg", 0.9637, 0.935, 0.6905], ["O", 0.271, 0.4977, 0.5217], ["Mg", 0.2364, 0.5185, 0.603], ["O", 0.8921, 0.2269, 0.7224], ["O", 0.2432, 0.2122, 0.5089], ["Mg", 0.709, 0.1244, 0.8144], ["O", 0.7014, 0.2469, 0.6753], ["Mg", 0.9885, 0.1898, 0.5297], ["Mg", 0.0565, 0.8531, 0.8963], ["O", 0.8326, 0.5305, 0.8399], ["O", 0.2843, 0.3325, 0.7218], ["O", 0.514, 0.1535, 0.9011], ["P", 0.2068, 0.3112, 0.9444], ["O", 0.3906, 0.0486, 0.7101], ["O", 0.6978, 0.7906, 0.73], ["O", 0.2512, 0.1566, 0.6416], ["O", 0.5967, 0.5538, 0.8138], ["Mg", 0.8306, 0.8483, 0.9261], ["Mg", 0.7072, 0.5251, 0.6805], ["O", 0.1359, 0.2274, 0.9666], ["O", 0.9913, 0.4754, 0.5082], ["O", 0.1168, 0.6863, 0.4871], ["O", 0.6486, 0.5392, 0.5655], ["P", 0.3548, 0.5841, 0.5337], ["O", 0.4453, 0.0949, 0.6071], ["O", 0.9109, 0.907, 0.7466], ["O", 0.5715, 0.5844, 0.8999], ["O", 0.8337, 0.2247, 0.517], ["Mg", 0.7818, 0.1379, 0.5666], ["Mg", 0.4828, 0.0504, 0.7566], ["Mg", 0.1177, 0.7207, 0.7187], ["Mg", 0.23, 0.0483, 0.5104], ["Mg", 0.7413, 0.1089, 0.7051], ["Mg", 0.3022, 0.0255, 0.6096], ["O", 0.5194, 0.2908, 0.9577], ["O", 0.8469, 0.3473, 0.7836], ["O", 0.0179, 0.3766, 0.7392], ["O", 0.5079, 0.8175, 0.6989], ["O", 0.3581, 0.6191, 0.8095], ["Mg", 0.2767, 0.3436, 0.54], ["O", 0.0574, 0.9775, 0.6338], ["Mg", 0.9815, 0.8137, 0.7835], ["O", 0.1029, 0.5992, 0.9664], ["Mg", 0.4929, 0.9737, 0.8538], ["Mg", 0.7351, 0.9578, 0.6381], ["O", 0.5243, 0.7504, 0.5653], ["O", 0.7676, 0.7905, 0.8122]]}, "structure_after_r2scan": {"lattice_angstrom": [[12.219, 0.0, 0.0], [0.0, 12.219, 0.0], [0.0, 0.0, 33.305]], "sites_fractional": [["In", 0.9764, 0.9785, 0.46], ["In", 0.2777, 0.2525, 0.4507], ["In", 0.0481, 0.5449, 0.4564], ["In", 0.2454, 0.7616, 0.4597], ["In", 0.4803, 0.9766, 0.4678], ["In", 0.7499, 0.257, 0.4678], ["In", 0.5234, 0.5242, 0.4491], ["In", 0.7636, 0.7531, 0.4682], ["As", 0.1352, 0.3809, 0.4145], ["As", 0.3865, 0.1085, 0.4108], ["As", 0.1188, 0.8797, 0.412], ["As", 0.3707, 0.6353, 0.4122], ["As", 0.6381, 0.3735, 0.4125], ["As", 0.8708, 0.1292, 0.4165], ["As", 0.6286, 0.877, 0.4198], ["As", 0.8824, 0.63, 0.4164], ["In", 0.9995, 0.2504, 0.369], ["In", 0.2475, 0.9986, 0.3662], ["In", 0.9994, 0.7505, 0.3669], ["In", 0.254, 0.5038, 0.3659], ["In", 0.5039, 0.2498, 0.3674], ["In", 0.7474, 0.0014, 0.3696], ["In", 0.5064, 0.7587, 0.3689], ["In", 0.7594, 0.5061, 0.3679], ["As", 0.125, 0.125, 0.321], ["As", 0.375, 0.375, 0.321], ["As", 0.125, 0.625, 0.321], ["As", 0.375, 0.875, 0.321], ["As", 0.625, 0.125, 0.321], ["As", 0.875, 0.375, 0.321], ["As", 0.625, 0.625, 0.321], ["As", 0.875, 0.875, 0.321], ["In", 0.0, 0.0, 0.2752], ["In", 0.25, 0.25, 0.2752], ["In", 0.0, 0.5, 0.2752], ["In", 0.25, 0.75, 0.2752], ["In", 0.5, 0.0, 0.2752], ["In", 0.75, 0.25, 0.2752], ["In", 0.5, 0.5, 0.2752], ["In", 0.75, 0.75, 0.2752], ["As", 0.125, 0.375, 0.2293], ["As", 0.375, 0.125, 0.2293], ["As", 0.125, 0.875, 0.2293], ["As", 0.375, 0.625, 0.2293], ["As", 0.625, 0.375, 0.2293], ["As", 0.875, 0.125, 0.2293], ["As", 0.625, 0.875, 0.2293], ["As", 0.875, 0.625, 0.2293], ["In", 0.0, 0.25, 0.1834], ["In", 0.25, 0.0, 0.1834], ["In", 0.0, 0.75, 0.1834], ["In", 0.25, 0.5, 0.1834], ["In", 0.5, 0.25, 0.1834], ["In", 0.75, 0.0, 0.1834], ["In", 0.5, 0.75, 0.1834], ["In", 0.75, 0.5, 0.1834], ["As", 0.125, 0.125, 0.1376], ["As", 0.375, 0.375, 0.1376], ["As", 0.125, 0.625, 0.1376], ["As", 0.375, 0.875, 0.1376], ["As", 0.625, 0.125, 0.1376], ["As", 0.875, 0.375, 0.1376], ["As", 0.625, 0.625, 0.1376], ["As", 0.875, 0.875, 0.1376], ["In", 0.9972, 0.0004, 0.0889], ["In", 0.2369, 0.261, 0.0931], ["In", 0.9955, 0.5037, 0.0914], ["In", 0.2491, 0.7502, 0.0922], ["In", 0.5122, 0.9913, 0.0926], ["In", 0.7477, 0.2524, 0.0895], ["In", 0.516, 0.4877, 0.0908], ["In", 0.7453, 0.7533, 0.0887], ["As", 0.1106, 0.3766, 0.0444], ["As", 0.3565, 0.1085, 0.0575], ["As", 0.1219, 0.8617, 0.0408], ["As", 0.37, 0.6109, 0.0502], ["As", 0.6156, 0.3562, 0.0393], ["As", 0.8617, 0.1155, 0.0402], ["As", 0.6018, 0.855, 0.0415], ["As", 0.8715, 0.6204, 0.0414], ["In", 0.9862, 0.2437, 0.9955], ["In", 0.2781, 0.9635, 0.0027], ["In", 0.0159, 0.7186, 0.9941], ["In", 0.2374, 0.5124, 0.999], ["In", 0.3966, 0.2182, 0.9947], ["In", 0.7094, 0.9981, 0.9978], ["In", 0.4457, 0.7125, 0.9886], ["In", 0.7694, 0.4636, 0.9985], ["Mg", 0.9383, 0.055, 0.7516], ["O", 0.3411, 0.8592, 0.6339], ["O", 0.6399, 0.6319, 0.4706], ["O", 0.9314, 0.059, 0.5695], ["O", 0.7259, 0.7221, 0.9008], ["O", 0.1618, 0.5533, 0.733], ["P", 0.9982, 0.0625, 0.9044], ["O", 0.6156, 0.0204, 0.6695], ["P", 0.659, 0.6351, 0.9258], ["O", 0.2861, 0.1306, 0.8496], ["O", 0.3707, 0.5529, 0.5777], ["O", 0.4533, 0.2595, 0.6623], ["O", 0.9715, 0.781, 0.9404], ["O", 0.8489, 0.386, 0.6626], ["O", 0.5321, 0.3499, 0.7515], ["O", 0.0171, 0.4321, 0.8234], ["O", 0.4288, 0.2664, 0.8087], ["O", 0.2155, 0.9527, 0.8157], ["Mg", 0.6291, 0.8475, 0.5562], ["Mg", 0.5588, 0.5267, 0.7559], ["O", 0.3847, 0.8569, 0.9651], ["Mg", 0.1673, 0.7755, 0.8264], ["P", 0.0077, 0.436, 0.5508], ["Mg", 0.0015, 0.4764, 0.9395], ["Mg", 0.1247, 0.0727, 0.6672], ["O", 0.7755, 0.0547, 0.7635], ["O", 0.6996, 0.1968, 0.933], ["O", 0.747, 0.735, 0.5368], ["O", 0.0867, 0.416, 0.6527], ["O", 0.5083, 0.1507, 0.5029], ["O", 0.4287, 0.5246, 0.7206], ["O", 0.264, 0.3439, 0.5964], ["O", 0.8925, 0.3693, 0.9646], ["Mg", 0.1353, 0.2765, 0.6184], ["O", 0.4273, 0.3309, 0.4755], ["O", 0.8479, 0.0136, 0.669], ["Mg", 0.799, 0.6507, 0.7439], ["Mg", 0.1811, 0.955, 0.7539], ["O", 0.2823, 0.5304, 0.8745], ["P", 0.936, 0.4636, 0.856], ["Mg", 0.7377, 0.4462, 0.7921], ["Mg", 0.5338, 0.0791, 0.559], ["Mg", 0.5969, 0.6385, 0.5261], ["O", 0.3783, 0.9651, 0.8915], ["Mg", 0.5272, 0.6021, 0.6002], ["O", 0.087, 0.5229, 0.5709], ["O", 0.5756, 0.904, 0.7607], ["Mg", 0.788, 0.5933, 0.5682], ["O", 0.2528, 0.1187, 0.7759], ["O", 0.5959, 0.6965, 0.9586], ["Mg", 0.4521, 0.9945, 0.941], ["O", 0.9066, 0.3561, 0.8777], ["Mg", 0.7626, 0.893, 0.7694], ["Mg", 0.2838, 0.2809, 0.7803], ["Mg", 0.0708, 0.9686, 0.5651], ["O", 0.9796, 0.547, 0.8867], ["O", 0.0124, 0.814, 0.5648], ["O", 0.8261, 0.6224, 0.6846], ["Mg", 0.6299, 0.3597, 0.5693], ["Mg", 0.1578, 0.4118, 0.7063], ["O", 0.1414, 0.8005, 0.7651], ["Mg", 0.8371, 0.2567, 0.9148], ["Mg", 0.8809, 0.6798, 0.8338], ["O", 0.1366, 0.3979, 0.9283], ["O", 0.2977, 0.3544, 0.9712], ["O", 0.7277, 0.9577, 0.5787], ["O", 0.3403, 0.6554, 0.6513], ["O", 0.8314, 0.2268, 0.6147], ["O", 0.1035, 0.9996, 0.9182], ["Mg", 0.9346, 0.086, 0.6269], ["O", 0.1872, 0.7794, 0.6745], ["Mg", 0.3373, 0.1735, 0.6908], ["O", 0.6846, 0.3823, 0.6246], ["P", 0.2644, 0.5397, 0.8295], ["O", 0.4645, 0.3822, 0.8828], ["O", 0.1621, 0.6072, 0.8197], ["O", 0.1973, 0.7229, 0.6044], ["Mg", 0.3866, 0.8377, 0.5419], ["O", 0.8966, 0.4568, 0.5719], ["O", 0.409, 0.0146, 0.8063], ["O", 0.0697, 0.0457, 0.5066], ["O", 0.8, 0.1656, 0.8593], ["P", 0.5778, 0.1819, 0.9396], ["Mg", 0.935, 0.2272, 0.8389], ["O", 0.7715, 0.786, 0.6395], ["O", 0.4562, 0.5631, 0.509], ["Mg", 0.6665, 0.8168, 0.8536], ["O", 0.4459, 0.3009, 0.5501], ["P", 0.938, 0.2762, 0.7576], ["O", 0.2384, 0.9584, 0.5603], ["O", 0.5287, 0.7006, 0.7605], ["O", 0.6545, 0.98, 0.85], ["Mg", 0.5729, 0.1582, 0.6403], ["O", 0.6303, 0.1901, 0.5828], ["O", 0.8626, 0.8838, 0.4893], ["Mg", 0.5844, 0.4435, 0.8573], ["Mg", 0.4011, 0.2461, 0.8717], ["O", 0.3411, 0.6012, 0.9502], ["Mg", 0.8603, 0.8733, 0.5491], ["Mg", 0.4692, 0.6448, 0.6853], ["O", 0.9646, 0.7624, 0.6664], ["O", 0.8881, 0.6312, 0.6154], ["O", 0.0326, 0.133, 0.8692], ["O", 0.5173, 0.9401, 0.5285], ["Mg", 0.3077, 0.5384, 0.755], ["Mg", 0.417, 0.5008, 0.9129], ["Mg", 0.7515, 0.0439, 0.8928], ["Mg", 0.4383, 0.3722, 0.7027], ["Mg", 0.0544, 0.5329, 0.7797], ["O", 0.0485, 0.318, 0.56], ["O", 0.6306, 0.3191, 0.8169], ["O", 0.2583, 0.433, 0.804], ["O", 0.5011, 0.7908, 0.857], ["O", 0.9409, 0.6447, 0.7727], ["Mg", 0.5068, 0.6672, 0.8199], ["O", 0.0753, 0.0182, 0.7183], ["O", 0.0352, 0.1912, 0.6489], ["O", 0.5789, 0.5784, 0.6542], ["Mg", 0.9744, 0.3003, 0.6808], ["O", 0.7417, 0.554, 0.9441], ["Mg", 0.201, 0.6244, 0.9158], ["P", 0.857, 0.7047, 0.652], ["O", 0.5774, 0.1581, 0.7759], ["O", 0.5639, 0.0849, 0.9711], ["Mg", 0.2522, 0.0724, 0.9058], ["O", 0.9153, 0.969, 0.8939], ["Mg", 0.361, 0.8117, 0.8965], ["O", 0.3269, 0.9008, 0.4858], ["Mg", 0.3743, 0.2328, 0.6119], ["Mg", 0.9534, 0.4846, 0.6286], ["Mg", 0.1201, 0.6998, 0.5453], ["P", 0.7655, 0.3011, 0.6425], ["O", 0.3271, 0.0811, 0.9612], ["O", 0.7098, 0.515, 0.7385], ["O", 0.2681, 0.2438, 0.9095], ["O", 0.2092, 0.7654, 0.8869], ["P", 0.271, 0.755, 0.6411], ["O", 0.9406, 0.1372, 0.9364], ["O", 0.2996, 0.6902, 0.5273], ["P", 0.5787, 0.7968, 0.7367], ["O", 0.7307, 0.9479, 0.9404], ["O", 0.9949, 0.1915, 0.785], ["P", 0.29, 0.054, 0.8136], ["P", 0.4974, 0.2754, 0.5082], ["P", 0.5418, 0.2748, 0.7882], ["O", 0.0084, 0.7859, 0.8411], ["O", 0.6132, 0.3272, 0.5088], ["Mg", 0.0618, 0.8087, 0.6213], ["Mg", 0.4699, 0.9484, 0.6699], ["Mg", 0.9632, 0.918, 0.6904], ["O", 0.2669, 0.485, 0.5186], ["Mg", 0.2296, 0.4983, 0.6031], ["O", 0.8959, 0.2089, 0.7214], ["O", 0.2493, 0.199, 0.5082], ["Mg", 0.7098, 0.1098, 0.8138], ["O", 0.7048, 0.2326, 0.674], ["Mg", 0.9808, 0.1713, 0.5307], ["Mg", 0.0577, 0.8403, 0.8952], ["O", 0.8314, 0.5165, 0.8373], ["O", 0.2862, 0.3185, 0.7219], ["O", 0.5156, 0.1429, 0.902], ["P", 0.2059, 0.3027, 0.9424], ["O", 0.3872, 0.0325, 0.7097], ["O", 0.7005, 0.7765, 0.7286], ["O", 0.25, 0.1428, 0.6411], ["O", 0.5984, 0.5375, 0.8121], ["Mg", 0.8328, 0.8372, 0.9262], ["Mg", 0.7045, 0.5086, 0.6778], ["O", 0.1392, 0.219, 0.9664], ["O", 0.9937, 0.4528, 0.506], ["O", 0.1118, 0.6771, 0.4865], ["O", 0.6424, 0.5278, 0.5652], ["P", 0.3484, 0.5719, 0.5323], ["O", 0.4437, 0.0767, 0.6078], ["O", 0.9124, 0.8917, 0.7462], ["O", 0.5763, 0.5718, 0.8992], ["O", 0.8282, 0.2073, 0.5174], ["Mg", 0.774, 0.1247, 0.567], ["Mg", 0.4847, 0.0351, 0.755], ["Mg", 0.1247, 0.7037, 0.7203], ["Mg", 0.232, 0.0355, 0.5091], ["Mg", 0.7431, 0.095, 0.7048], ["Mg", 0.2992, 0.0088, 0.6097], ["O", 0.5216, 0.2812, 0.9584], ["O", 0.8491, 0.331, 0.7818], ["O", 0.021, 0.359, 0.7379], ["O", 0.5101, 0.8036, 0.6976], ["O", 0.3601, 0.6034, 0.8087], ["Mg", 0.2831, 0.3322, 0.5384], ["O", 0.062, 0.9637, 0.6313], ["Mg", 0.9854, 0.7992, 0.7825], ["O", 0.1063, 0.5905, 0.9654], ["Mg", 0.4942, 0.9566, 0.8513], ["Mg", 0.7298, 0.9415, 0.6389], ["O", 0.5162, 0.7376, 0.565], ["O", 0.7686, 0.7764, 0.8117]]}, "definitions": "The barrier for holes is the channel's valence edge less the insulator's, and that for electrons is the insulator's conduction edge less the channel's. By our own rule, the glass's valence edge passes over one filled level for every 20 anions, which in oxides usually puts it 0.2 to 0.7 eV under the highest, and with nitrogen can put it further. Its conduction edge passes over up to as many empty levels that are spread over fewer than ten atoms.", "run_times": ["r²SCAN and HSE06 on the channel's crystal in our DFT code (8 atoms): 52 s on 16 vCPUs (AMD EPYC).", "melt, quench and vibrations of the glass with PET-MAD, 6 runs (115 atoms): 2,788 to 2,899 s each on 4 vCPUs (AMD EPYC).", "r²SCAN relaxation of the glass in our DFT code, 6 runs (115 atoms): 151 to 711 s each on 16 vCPUs (AMD EPYC, Intel Xeon).", "levels of the glass in our DFT code, once with HSE06 and twice with dielectric-dependent PBE0, 6 runs (115 atoms): 219 to 520 s each on 16 vCPUs (AMD EPYC, Intel Xeon).", "melt and quench of the insulator on the channel with PET-MAD, 10 runs (284 atoms): 658 to 1,553 s each on 16 vCPUs (AMD EPYC, Intel Xeon).", "r²SCAN relaxation of the stack in our DFT code, 10 runs (284 atoms): 300 to 1,364 s each on 16 vCPUs (AMD EPYC, Intel Xeon)."]}